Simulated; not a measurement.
{"formula": "V4W2Zn3C3", "space_group": "C2/c", "property": "Bader charges", "method": {"name": "r²SCAN, with Bader's analysis of the density", "program": "our DFT code", "known_error": "In our tests on over 100 crystals, our DFT code's and VASP's mean charges of an element differed by 0.01 e in the median, and by about 0.3 e at most, in perchlorates, where our DFT code's match a calculation with all the electrons."}, "notes": ["A Bader charge is not an oxidation state: in a salt it's usually smaller, and in an alloy it also counts how the atoms share the space.", "Our own script averages the atoms' charges, and gives any maximum of the density on a bond between two like atoms of a non-metal or metalloid to those atoms.", "Electrons between the atoms, as in an electride, count as an atom's unless the density has a maximum there.", "The values leave out spin–orbit coupling."], "structure": {"cell": {"a": 8.841, "b": 5.108, "c": 13.314, "beta": 102.8}, "sites": [["V", "8f", 0.1108, 0.0844, 0.0825], ["V", "8f", 0.2229, 0.0825, 0.4175], ["W", "8f", 0.0527, 0.4169, 0.9095], ["Zn", "4e", 0, 0.9485, 0.25], ["Zn", "8f", 0.1832, 0.3998, 0.2505], ["C", "4c", 0.25, 0.25, 0], ["C", "8f", 0.0848, 0.246, 0.5]], "relaxed_in": "r²SCAN", "starting_structure": "a calculated one from the Open Quantum Materials Database"}, "values": {"mean_charges_e": {"V": 1.22, "W": 0.86, "Zn": -0.43, "C": -1.77}, "mean_basin_volumes_Å3": {"V": 9.4, "W": 15.4, "Zn": 16.2, "C": 9.8}}, "ground_state": {"method": "r²SCAN", "program": "our DFT code", "energy_above_hull_meV_per_atom": 99, "magnetic_order": "none"}, "run_times": {"this_property": ["Our DFT code, r²SCAN single point with Bader charges (24 atoms, 297 k-points): 61 s on 16 vCPUs (Intel Xeon)."]}}